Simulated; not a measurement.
{"formula": "HgZr2I4", "space_group": "C2/m", "property": "refractive index and optical absorption", "method": {"name": "r²SCAN+rVV10 by independent particles, moved to HSE06's gap, without excitons, local fields, phonons or spin–orbit coupling", "program": "dft", "known_error": "In our tests on 54 crystals with direct gaps over 1.2 eV, it missed the refractive index measured below the gap by 3% on average, while Abbe numbers were about a quarter too high, and absorption near the edge was often only half the measured."}, "notes": ["If p, d or f levels of Hg and I form a band edge, spin–orbit coupling mixes them, which can brighten a weak or forbidden transition, though not one that parity forbids, and can shrink the spread between polarisations.", "Coordinates of k are in the reciprocal axes of the conventional cell."], "caution": "Some of these results are doubtful; see the notes after them.", "structure": {"cell": {"a": 19.229, "b": 3.74, "c": 6.851, "beta": 91.06}, "sites": [["Hg", "2a", 0, 0, 0], ["Zr", "4i", 0.2532, 0, 0.3136], ["I", "4i", 0.1344, 0, 0.5725], ["I", "4i", 0.334, 0, 0.9247]], "relaxed_in": "r²SCAN+rVV10", "starting_structure": "a calculated one from the Alexandria database"}, "values": {"refractive_index_at_long_wavelengths": 3.17, "electronic_permittivity": 10.1, "refractive_index_at_589_nm": 3.17, "refractive_index_at_589_nm_by_polarisation": {"perpendicular to the bc plane": 2.77, "along b": 3.33, "along c": 3.59}, "birefringence_at_long_wavelengths": 1.432, "birefringence_at_589_nm": 0.815, "abbe_number": null, "onset_of_direct_absorption_at_1_per_μm_eV": 0.85, "onset_above_band_gap_eV": 0.14, "onset_of_direct_absorption_at_10_per_μm_eV": 1.01, "direct_absorption_at_589_nm_per_μm": 16, "efficiency_of_an_ideal_solar_cell_0.5_μm_thick_by_direct_absorption_percent": 20.8}, "ground_state": {"method": "r²SCAN+rVV10", "program": "dft", "energy_above_hull_meV_per_atom": 75, "magnetic_order": "none"}, "notes_on_the_results": {"notes": ["Every transition is moved up by 0.33 eV, which makes the least direct gap 0.81 eV, as in HSE06. The band gap in HSE06 is 0.71 eV, and without phonons nothing is absorbed between the two.", "The transition across r²SCAN+rVV10's least direct gap, at a point near k = (0, 0.15, 0), is weak: its Kane energy 2|p|²/m is 0.18 eV, as a mean over polarisations. No transition at that point up to 3.0 eV higher has a mean Kane energy of 1 eV.", "Some polarisation reaches 1 per μm at 0.81 eV, and at 1.04 eV all of them do, a spread of 0.23 eV. The first polarisation lies at 40° from c and the last at 23° from a, 74° apart.", "Up to 8 eV, the mean ε₂, smoothed by 0.1 eV, has peaks of 11 at 1.2 eV, 5.7 at 2.9 eV, 4.5 at 3.8 eV and 7.9 at 6.0 eV.", "Light of 589 nm lies above the direct gap, so the index there is the real part of a complex one, which we haven't tested and which can change fast with the wavelength. The mean index rises by 0.0909 from 656 to 486 nm, for an Abbe number of 23.9, which doesn't count, since the crystal absorbs at or near those wavelengths.", "Sunlight (AM1.5G) offers 60.2 mA/cm² above the band gap of 0.71 eV, of which a film 500 nm thick on a mirror, with no reflection at its front, absorbs 52.5 by direct transitions. With only the radiative loss of a perfect absorber with that gap, a film's efficiency would be 20.8%.", "The onsets share the error of HSE06's gap. In our tests on 27 semiconductors to which it gave under 1 eV, HSE06 missed the measured gap by 0.2 eV on average.", "The remaining notes are on the crystal's structure and ground state.", "The crystal's relaxation moved far from the starting structure.", "The crystal's strongest bonds, judged by their lengths, formed layers before its relaxation, and now form a three-dimensional network.", "In r²SCAN+rVV10, a gap as narrow as this crystal's is often half the real one, or less."]}, "run_times": {"this_property": ["HSE06 single point with band energies (7 atoms, 80 k-points, bands at 6 k-points): 16 s on 16 vCPUs (AMD EPYC).", "r²SCAN+rVV10 single point with independent-particle optics (7 atoms, 144 k-points, 72-point k-mesh for the optics, 109 bands, k·p interpolation between the k-points): 93 s on 4 vCPUs (Intel Xeon).", "r²SCAN+rVV10 single point with independent-particle optics (7 atoms, 144 k-points, 1 k-point for the optics, 21 empty bands): 33 s on 4 vCPUs (Intel Xeon).", "Together these used 13 vCPU-minutes."]}}